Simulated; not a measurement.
{"formula": "HfZr2RhAu2Al3", "space_group": "Amm2", "property": "relaxed structure and formation energy", "method": {"name": "r²SCAN", "program": "our DFT code", "known_error": "On alloys and other crystals with few anions or none in our tests, it missed measured formation enthalpies by 0.05 eV per atom and volumes by 1.5% on average. Its competing phases and elements may have used any of our builds. Put on one zero, their energies agreed within 0.13 meV per atom in nine of ten, but about one magnetic run in fifty ended in another state."}, "notes": ["A learned potential took the relaxation's first steps, and DFT finished it. No distortion of lower symmetry was looked for, except any that an order of spins or orbitals brings, so the crystal may be unstable against one.", "The values with spin–orbit coupling rest on a further run, with no atom moved. All the others leave it out. In our tests on six compounds, our DFT code and VASP differed by 0.01 eV per atom on average in the coupling's effect on the formation energy.", "The hull is built from a list of measured and predicted phases of these elements, in the same method. Most of those were relaxed by a learned potential and then loosely by DFT, which in a few left the potential's cell as it was.", "In our tests the cohesive energies of 22 transition metals missed by 0.4 eV per atom on average, and a compound carries its elements' errors in proportion.", "The states at the Fermi level are averaged over about 0.1 eV.", "A label such as Al1 counts that element's sites, in the structure's order.", "Our list of phases has no other structure of this formula, so none was compared."], "structure": {"cell": {"a": 4.115, "b": 11.615, "c": 6.759}, "sites": [["Hf", "2a", 0, 0, 0], ["Zr", "4d", 0, 0.205, 0.3875], ["Rh", "2a", 0, 0, 0.5973], ["Au", "4e", 0.5, 0.1648, 0.0915], ["Al", "2b", 0.5, 0, 0.3541], ["Al", "4e", 0.5, 0.1204, 0.7119]], "relaxed_in": "r²SCAN", "before_relaxation": {"source": "a calculated one from the Open Quantum Materials Database", "space_group": "Amm2", "cell": {"a": 4.122, "b": 11.688, "c": 6.809}, "sites": [["Hf", "2a", 0, 0, 0], ["Zr", "4d", 0, 0.204, 0.3915], ["Rh", "2a", 0, 0, 0.6012], ["Au", "4e", 0.5, 0.1642, 0.0941], ["Al", "2b", 0.5, 0, 0.3569], ["Al", "4e", 0.5, 0.1213, 0.7149]]}}, "values": {"formation_energy_eV_per_atom": -0.811, "energy_above_hull_meV_per_atom": 0, "cohesive_energy_eV_per_atom": 5.35, "band_gap_eV": 0.0, "states_at_fermi_level_per_eV_per_atom": 0.42, "unenhanced_sommerfeld_coefficient_mJ_per_K2_per_mol_of_atoms": 0.99, "density_g_per_cm3": 9.65, "volume_Å3_per_atom": 17.95, "magnetic_order": "none", "formation_energy_with_spin_orbit_eV_per_atom": -0.844, "band_gap_with_spin_orbit_eV": 0.0, "states_at_fermi_level_with_spin_orbit_per_eV_per_atom": 0.44, "dimensions_of_bonding": 3, "is_polar": true, "nearest_neighbours_Å": {"Au–Al": 2.61, "Rh–Al": 2.61, "Hf–Rh": 2.72, "Zr–Rh": 2.77}, "neighbours": {"Hf": "1 Rh at 2.72 Å, 4 Au at 2.88 Å, 6 Al at 3.16 Å and 4 Zr (2 at 3.51 and 2 at 3.54 Å)", "Zr": "1 Rh at 2.77 Å, 4 Au (2 at 2.90 and 2 at 2.91 Å), 6 Al (2 at 3.12, 2 at 3.15 and 2 at 3.16 Å), 2 Hf at 3.51 and 3.54 Å and 2 Zr at 3.54 Å", "Rh": "6 Al (4 at 2.61 and 2 at 2.63 Å), 1 Hf at 2.72 Å and 2 Zr at 2.77 Å", "Au": "3 Al (1 at 2.61 and 2 at 2.62 Å), 2 Hf at 2.88 Å and 4 Zr (2 at 2.90 and 2 at 2.91 Å)", "Al1": "2 Au at 2.61 Å, 2 Rh at 2.63 Å, 2 Al at 2.79 Å, 4 Zr at 3.15 Å and 2 Hf at 3.16 Å", "Al2": "2 Rh at 2.61 Å, 2 Au at 2.62 Å, 2 Al at 2.79 and 2.80 Å, 4 Zr (2 at 3.12 and 2 at 3.16 Å) and 2 Hf at 3.16 Å"}, "shortest_distances_of_other_pairs_Å": {"Au–Au": 3.83}, "lowest_mixture_of_other_formulas": [{"formula": "Zr3RhAu2Al3", "space_group": "P-62m", "share_of_atoms": 0.667, "formation_energy_eV_per_atom": -0.827, "structure_is_from": "Alexandria"}, {"formula": "Hf3RhAu2Al3", "space_group": "P-62m", "share_of_atoms": 0.333, "formation_energy_eV_per_atom": -0.776, "structure_is_from": "OQMD"}], "energy_above_that_mixture_meV_per_atom": -1}, "notes_on_the_results": {"notes": ["The formation energy is relative to hcp Hf, ω-Zr (lower in r²SCAN than its usual form), fcc Rh, fcc Au and fcc Al.", "No lower state came from starting with parallel or opposed spins."]}, "run_times": {"relaxation_and_ground_state": ["The learned potential PET-MAD, first guess at the structure, which DFT may not use (9 atoms): 9 s on 4 vCPUs (AMD EPYC).", "Our DFT code, r²SCAN single point, 7 runs (9 atoms): from 17 s (224 k-points, light settings) to 39 s (540 k-points) on 4 vCPUs, summing to 2.9 min.", "Our DFT code, r²SCAN single point, 5 runs (spin-polarised, light settings): from 13 s (9 atoms, 224 k-points) to 21 s (18 atoms, 128 k-points) on 16 vCPUs (AMD EPYC), summing to 87 s.", "Our DFT code, r²SCAN relaxation (9 atoms, 240 k-points, 5 steps): 17 s on 16 vCPUs (AMD EPYC).", "Our DFT code, r²SCAN single point with band energies (9 atoms, 288 k-points, bands at 246 k-points): 15 s on 16 vCPUs (AMD EPYC).", "Our DFT code, r²SCAN single point with density of states (9 atoms, 147 k-points, 1,176-point k-mesh for the density of states): 17 s on 16 vCPUs (AMD EPYC).", "Our DFT code, r²SCAN+SOC single point with density of states (9 atoms, 147 k-points, 1,176-point k-mesh for the density of states): 46 s on 16 vCPUs (AMD EPYC).", "Together these used 61 vCPU-minutes."]}}